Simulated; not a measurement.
{"formula": "La2MnAlS6", "space_group": "P2_1/c", "property": "relaxed structure and formation energy", "method": {"name": "r²SCAN", "program": "dft", "known_error": "On compounds other than oxides and halides in our tests, it missed measured formation enthalpies by 0.06 eV per atom and volumes by 1.6% on average. Its competing phases and elements may have used one too. Put on one zero, their energies agreed within 0.13 meV per atom in nine of ten, but about one magnetic run in fifty ended in another state."}, "notes": ["A learned potential took the relaxation's first steps, and DFT finished it. No distortion of lower symmetry was looked for, except any that an order of spins or orbitals brings, so the crystal may be unstable against one.", "The hull is built from a list of measured and predicted phases of these elements, in the same method. Most of those were relaxed by a learned potential and then loosely by DFT, which in a few left the potential's cell as it was.", "In our tests the cohesive energies of 22 transition metals missed by 0.4 eV per atom on average, and a compound carries its elements' errors in proportion.", "A label such as S1 counts that element's sites, in the structure's order.", "Our list of phases has no other structure of this formula, so none was compared.", "Its gap is called direct or indirect in the zone of the magnetic cell, which is twice as large as the crystal's primitive cell and folds its bands.", "r²SCAN can choose the wrong magnetic order, or give one to a crystal that really has none."], "caution": "Some of these results are doubtful; see the notes after them.", "values": {"formation_energy_eV_per_atom": -1.787, "energy_above_hull_meV_per_atom": 52, "cohesive_energy_eV_per_atom": 5.03, "band_gap_eV": 0.76, "gap_is_direct": false, "least_direct_gap_eV": 0.86, "density_g_per_cm3": 4.34, "volume_Å3_per_atom": 21.12, "magnetic_order": "antiferromagnetic", "kind_of_order_is_decided_in_this_method": true, "net_moment_μB_per_formula_unit": 0.0, "dimensions_of_bonding": 3, "is_polar": false, "nearest_neighbours_Å": {"Al–S": 2.32, "Mn–S": 2.36, "La–S": 2.9}, "neighbours": {"La": "8 S at 2.90 to 3.16 Å [1 more S at 3.67 Å]", "Mn": "6 S (2 at 2.36, 2 at 2.40 and 2 at 2.72 Å) [MnS₆ octahedron, uneven bonds, angles 86 to 94°]", "Al": "6 S (2 at 2.32, 2 at 2.41 and 2 at 2.64 Å) [AlS₆ octahedron, uneven bonds, angles 87 to 93°]", "S1": "1 Mn at 2.36 Å, 1 Al at 2.41 Å (Mn–S–Al 149°) and 2 La at 2.90 and 2.92 Å", "S2": "1 Al at 2.32 Å, 1 Mn at 2.72 Å and 3 La (1 at 2.92, 1 at 3.00 and 1 at 3.16 Å)", "S3": "1 Mn at 2.40 Å, 1 Al at 2.64 Å and 3 La (1 at 2.95, 1 at 2.98 and 1 at 3.12 Å)"}, "shortest_distances_of_other_pairs_Å": {"La–Al": 3.66, "La–Mn": 3.68}, "lowest_mixture_of_other_formulas": [{"formula": "La3MnAlS7", "space_group": "P6_3", "share_of_atoms": 0.7, "formation_energy_eV_per_atom": -2.069, "structure_is_from": "the Materials Project"}, {"formula": "La3Al5S12", "space_group": "Ia-3d", "share_of_atoms": 0.167, "formation_energy_eV_per_atom": -1.761, "structure_is_from": "Alexandria"}, {"formula": "MnS2", "space_group": "P-3m1", "share_of_atoms": 0.125, "formation_energy_eV_per_atom": -0.782, "structure_is_by_analogy": true}, {"formula": "S", "share_of_atoms": 0.008}], "energy_above_that_mixture_meV_per_atom": 52}, "structure": {"cell": {"a": 6.356, "b": 7.217, "c": 11.149, "beta": 124.33}, "sites": [["La", "4e", 0.2878, 0.1052, 0.7508], ["Mn", "2a", 0, 0, 0], ["Al", "2d", 0.5, 0, 0.5], ["S", "4e", 0.1478, 0.009, 0.2477], ["S", "4e", 0.2437, 0.6711, 0.0461], ["S", "4e", 0.3554, 0.1803, 0.0462]], "relaxed_in": "r²SCAN", "before_relaxation": {"source": "a calculated one from the Alexandria database", "space_group": "P2_1/c", "cell": {"a": 6.356, "b": 7.222, "c": 11.144, "beta": 124.38}, "sites": [["La", "4e", 0.2894, 0.107, 0.751], ["Mn", "2a", 0, 0, 0], ["Al", "2d", 0.5, 0, 0.5], ["S", "4e", 0.1458, 0.0084, 0.2468], ["S", "4e", 0.2422, 0.6711, 0.0463], ["S", "4e", 0.355, 0.1791, 0.0461]]}}, "notes_on_the_results": {"notes": ["Through its 8 S, La shares faces with 1 Mn and 1 Al, edges with 4 La, 2 Mn and 2 Al, and corners with 6 La, 1 Mn and 1 Al. Through its 6 S, Mn shares faces with 2 La, edges with 4 La, and corners with 2 La and 6 Al. Through its 6 S, Al shares faces with 2 La, edges with 4 La, and corners with 2 La and 6 Mn.", "The formation energy is relative to double hcp La, antiferromagnetic δ-Mn (lower in r²SCAN than its usual form), fcc Al and orthorhombic S₈.", "Without a U, the gap in r²SCAN of a compound with moments on an open d shell can be several times too narrow."]}, "run_times": {"relaxation_and_ground_state": ["The learned potential PET-OMat, first guess at the structure, which DFT may not use (20 atoms): 9 s on 4 vCPUs (Intel Xeon).", "r²SCAN single point (20 atoms, 24 k-points, spin-polarised): 35 s on 4 vCPUs (AMD EPYC).", "r²SCAN single point, 15 runs (spin-polarised): from 9 s (20 atoms, 36 k-points, light settings) to 52 s (40 atoms, 48 k-points) on 16 vCPUs (AMD EPYC), summing to 4.4 min.", "r²SCAN relaxation (20 atoms, 48 k-points, spin-polarised, 7 steps): 29 s on 16 vCPUs (AMD EPYC).", "r²SCAN single point with band energies, 2 runs (40 atoms, 48 k-points, spin-polarised): 76 s (bands at 22 k-points) and 3.0 min (bands at 105 k-points) on 16 vCPUs (AMD EPYC).", "Together these used 2.5 vCPU-hours."]}}